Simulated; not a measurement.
{"title": "HF breaking the last Si–O back bond of (*O)SiF₃, on α-cristobalite SiO₂(101) with 4.9 F per nm² (after 2 HF)", "sort": "cleavage of the last back bond", "process": "chemical etching, by neutral molecules or atoms in a vacuum, with no ions, light or solvent", "equation": "(*O)SiF₃ + HF(g) → *OH + SiF₄(g)", "notation": "A star marks an atom that is bound to the rest of the solid, a dot a dangling bond, and (g) one molecule or atom in the gas.", "surface": "α-cristobalite SiO₂(101) with 4.9 F per nm². The surface had already been through (*O)₃SiF + HF(g) → (*O)₂SiF₂ + *OH. Then came (*O)₂SiF₂ + HF(g) → (*O)SiF₃ + *OH. Each earlier step gave the lowest such product that a search found, whatever its barrier.", "molecules": ["HF, hydrogen fluoride"], "series": [{"series": "A molecule breaks one of a surface atom's bonds (the proton's relay: none; the surface: α-cristobalite SiO₂(101) with 4.9 F per nm²; the site: 1; the bond: to *O (a back bond); the atom's end groups: F₃; the atom's bonds to the solid: 1; the earlier steps: 2 × HF)", "what_changes": "the etchant", "here": "HF"}, {"series": "A molecule breaks one of a surface atom's bonds (the etchant: HF; the surface: α-cristobalite SiO₂(101) with 4.9 F per nm²; the site: 1; the bond: to *O (a back bond); the atom's end groups: F₃; the atom's bonds to the solid: 1; the earlier steps: 2 × HF)", "what_changes": "the proton's relay", "here": "none"}, {"series": "A molecule breaks one of a surface atom's bonds (the etchant: HF; the proton's relay: none; the atom's end groups: F₃; the atom's bonds to the solid: 1; the earlier steps: 2 × HF; the kind of bond: one to the solid)", "what_changes": "the surface and its site", "here": "α-cristobalite SiO₂(101) with 4.9 F per nm²; site 1; (*O)SiF₃; bond to *O (a back bond)"}, {"series": "A molecule breaks one of a surface atom's bonds (the etchant: HF; the proton's relay: none; the surface: α-cristobalite SiO₂(101) with 4.9 F per nm²; the site: 1; the atom's end groups at first: F; the kind of bond: one to the solid; the earlier steps' gas: HF)", "what_changes": "the number of earlier steps on that atom", "here": "2, (*O)SiF₃, bond to *O (a back bond)"}, {"series": "A molecule breaks one of a surface atom's bonds (the etchant: HX; the proton's relay: none; the surface: α-cristobalite SiO₂(101) with 4.9 X per nm²; the site: 1; the bond: to *O (a back bond); the atom's end groups: X₃; the atom's bonds to the solid: 1; the earlier steps: 2 × HX)", "what_changes": "the halogen X", "here": "F"}], "method": {"slab": "The slab was cut from the bulk crystal, with two sheets of tetrahedra. Its lowest layers are held at the bulk's places, and their cut bonds are capped with H. Its top was annealed with the learned potential PET-MAD-S 1.6, and r²SCAN+rVV10 then chose among several forms. For this record DFT relaxed all but the 40 held atoms of the slab's 108 (Si₃₂H₁₀O₅₆F₁₀), in a periodic cell of 12.86 by 12.86 Å at 99° (1.63 nm²) that is 25 Å high. The cell's sides and the held atoms' places were set beforehand, with our DFT code, another plane-wave PAW code.", "dft": "Plane-wave PAW DFT in VASP 6.6.1, with a cutoff of 500 eV, the Γ point alone, Gaussian smearing of 0.01 eV and a dipole correction. Each gas is one molecule in a box, at the same cutoff. The PAW datasets are VASP's F_GW_new, H_GW, O_GW_new and Si, whose projectors are applied in real space on slabs. Structures were converged on r²SCAN+rVV10's own forces, to 0.03 eV/Å unless a doubt says otherwise, by our optimiser, in which a learned potential only chooses the next point. Each energy is then a single point from a fresh start, with its total moment held at a whole number. Where a closed shell on a slab had orbitals that polarise easily, or a narrow gap, a start with opposed moments was tried too, and a triplet if that won, if the gap was narrow or, in r²SCAN+rVV10, if one atom had filled and empty levels close together. A molecule with a small gap was tried at other total moments. Other methods began from r²SCAN+rVV10's moments, and on a slab kept an open shell's total. The lowest state is given, and that search can miss a lower one. The values in HSE06-D3(BJ), rev-vdW-DF2 and RPBE are such single points on r²SCAN+rVV10's structures, and not those methods' own minima or saddles. RPBE has no dispersion term, so can put a state that dispersion binds, as it does a large adsorbed molecule, far too high. Short launches in RPBE start each run, seed its spins, and print the charges of r²SCAN+rVV10's orbitals, which they then hold still. Their energies and forces, of which VASP can warn, aren't used. HSE06's exact exchange is on VASP's coarser grid (PRECFOCK = Fast), which by an estimate puts about 1% of such cases off by 0.02 to 0.05 eV, or over 10% of a small value.", "search": "Paths were searched with the potential PET-MAD (PET-MAD-S 1.6, learned from r²SCAN without spin), with D3(BJ) added. From 1 choice of reacting atoms it relaxed 100 poses with the bonds half made, tried to climb from 6 of them to saddles, and drove the bonds from 10 other starts, and found 11 paths, repeats included. 2 of the lowest paths were then tried in DFT. The record gives one that runs downhill from the gas if there is one, and otherwise the lowest, preferring those without side reactions. Each saddle has a negative curvature in DFT, and was followed down on both sides. A lower path, or another reaction altogether, may exist. Any barrier between the gas and the path's start wasn't searched for in DFT. Beside those counts, a second search from 25 new starts, with another learned potential, offered DFT one further path. The path that is given came from it. The lowest product was also sought by a second search, from new starts.", "clusters": "A value “on a cluster” is the slab's in HSE06-D3(BJ), plus the named method's less HSE06-D3(BJ)'s on H4F4OSi2, which is cut from each structure around the reacting atoms, with H on its 3 cut bonds. A gas is its own cluster. Those runs are PySCF's, all-electron and scalar-relativistic (X2C), with density fitting and no counterpoise correction. The functionals are in x2c-TZVPPall with added diffuse functions, and the VV10 and rVV10 terms are evaluated on densities that were converged without them. CCSD(T) is on restricted Hartree–Fock orbitals in x2c-TZVPPall, with a frozen core, and without the empty natural orbitals that MP2 and HSE06 hardly fill. MP2 adds those orbitals and the step to x2c-QZVPPall with diffuse functions, without extrapolating. Whatever the cluster leaves out, such as most of a molecule's binding by dispersion, stays the hybrid's. As a test of the cut, the change from r²SCAN+rVV10 to HSE06-D3(BJ) in the barrier differs by 0.03 eV between cluster and slab, or 3% of that value. In six steps of deposition, ωB97M-V's values on a cluster lay a mean 0.07 eV (6%) from its values on the whole slab in our DFT code, mostly binding more, and 0.19 eV (25%) for one adsorption.", "zero_point_terms": "They are harmonic, from the vibrations of 8 atoms at and around the reacting bonds, with all the others held. DFT's are from central differences of 0.03 Å, which soften the turning of an X–H, so that a free H₂'s or HF's reads up to about 200i cm⁻¹. "}, "known_errors": ["Where 17 saddles from the same search were set against experiments, mostly for small molecules on silicon and metals, r²SCAN+rVV10's energy from the gas was off by 0.38 eV on average (70% of their mean size), and too low in 16. Against seven measured activation energies of eliminations from silanes, halodisilanes and germanes in the gas, r²SCAN+rVV10 with zero-point terms was off by 0.18 eV on average (8%), and missed our mark on the changes between like reactions (0.28 eV off, or about 100% of their mean size). On those molecules ωB97M-V (7%) and CCSD(T) (5%) met our marks. The highest step of one atom's removal didn't predict the measured activation energies of eight whole etches of Si and SiO₂, and missed our mark. Three of those, all by halogens or their atoms, had a stage for which no path to a stable product was found, and the other five were off by 0.8 eV on average (about 80%). These checks, and any counts of repeated searches, are from calculations in our DFT code, another code. The quickest 26 of 28 steps that were searched afresh in both codes had the same sort of outcome, though in one a search found only a part of the path. Their r²SCAN+rVV10 barriers and other energies differed by a mean 0.018 eV (under 2%), and by at most 0.05 eV but for two reaction energies (0.13 and 0.28 eV), whose searches probably found different products. The other 2 weren't compared.", "In a random 44 steps with a whole barrier, a harder search from another seed moved that by a mean 0.04 eV (3%), and lowered no highest saddle by over 0.05 eV, but in two it found only a barrier 0.3 or 0.5 eV (5 or 48%) higher. Of eight with a partial or stray path, it lowered one by 1.05 eV (75% of those barriers' mean). Of 11 with no barrier, it gave a saddle in one. ", "Energies are electronic ones, extrapolated to no smearing, with no zero-point, thermal or entropy terms and no spin–orbit coupling. They hold for this slab and coverage, and the slab's size wasn't varied for this case.", "A surface that earlier steps prepared may not be in its lowest form. "], "reacting_bonds": {"mechanism_searched": "The reacting Si atom gains F, and the O atom from which it parts gains H.", "site_and_mechanism": "directly", "bonds_to_form": ["Si81–F109", "O85–H110"], "bonds_to_break": ["F109–H110", "Si81–O85"]}, "outcome": "One saddle was found on the path.", "values": [{"quantity": "barrier", "definition": "The energy of the saddle less that of the path's start.", "eV": {"r²SCAN+rVV10": 1.25, "CCSD(T) on a cluster": 1.43, "HSE06-D3(BJ)": 1.28, "rev-vdW-DF2": 1.2, "RPBE": 1.31, "ωB97M-V on a cluster": 1.32}, "agreement": "The slab's 3 methods with dispersion span 0.08 eV, or 6% of r²SCAN+rVV10's value.", "zero_point_term_to_add_eV": {"r²SCAN+rVV10": -0.07}}, {"quantity": "saddle's energy from the gas", "definition": "The energy of the saddle less that of the reactants apart. It's negative where the saddle lies below the gas's level.", "eV": {"r²SCAN+rVV10": 0.81, "CCSD(T) on a cluster": 1.11, "HSE06-D3(BJ)": 0.97, "rev-vdW-DF2": 0.88, "RPBE": 1.39, "ωB97M-V on a cluster": 0.98}, "agreement": "The slab's 3 methods with dispersion agree on the sign, and span 0.16 eV, or 20% of r²SCAN+rVV10's value. RPBE, without dispersion, has the same sign as r²SCAN+rVV10.", "zero_point_term_to_add_eV": {"r²SCAN+rVV10": 0.0}}, {"quantity": "reverse barrier", "definition": "The energy of the saddle less that of the path's end.", "eV": {"r²SCAN+rVV10": 1.31, "CCSD(T) on a cluster": 1.53, "HSE06-D3(BJ)": 1.37, "rev-vdW-DF2": 1.29, "RPBE": 1.69, "ωB97M-V on a cluster": 1.41}, "agreement": "The slab's 3 methods with dispersion span 0.08 eV, or 6% of r²SCAN+rVV10's value.", "zero_point_term_to_add_eV": {"r²SCAN+rVV10": -0.1}}, {"quantity": "largest rise", "definition": "Each method's own largest rise from one state to a later one, between the reactants and the products, among the states that it calculated. In r²SCAN+rVV10 it's from the path's start to the saddle.", "eV": {"r²SCAN+rVV10": 1.25, "CCSD(T) on a cluster": 1.43, "HSE06-D3(BJ)": 1.28, "rev-vdW-DF2": 1.2, "RPBE": 1.39, "ωB97M-V on a cluster": 1.32}, "agreement": "The slab's 3 methods with dispersion span 0.08 eV, or 6% of r²SCAN+rVV10's value.", "zero_point_term_to_add_eV": {"r²SCAN+rVV10": -0.07}}, {"quantity": "adsorption energy", "definition": "The energy of the path's start less that of the reactants apart. It's negative where the gas binds, before it reacts. Only places near the reacting sites were searched.", "eV": {"r²SCAN+rVV10": -0.44, "CCSD(T) on a cluster": -0.32, "HSE06-D3(BJ)": -0.32, "rev-vdW-DF2": -0.32, "RPBE": 0.08, "ωB97M-V on a cluster": -0.35}, "agreement": "The slab's 3 methods with dispersion agree on the sign, and span 0.12 eV, or 27% of r²SCAN+rVV10's value. RPBE, without dispersion, has the opposite sign to r²SCAN+rVV10.", "zero_point_term_to_add_eV": {"r²SCAN+rVV10": 0.08}}, {"quantity": "reaction energy", "definition": "The energy of the products apart less that of the reactants apart. It's negative where the step releases energy. The surface after was relaxed from this path's end, and may not be in its lowest form.", "eV": {"r²SCAN+rVV10": -0.08, "CCSD(T) on a cluster": -0.04, "HSE06-D3(BJ)": -0.02, "rev-vdW-DF2": -0.13, "RPBE": -0.46, "ωB97M-V on a cluster": -0.04}, "agreement": "The slab's 3 methods with dispersion agree on the sign, and span 0.11 eV. RPBE, without dispersion, has the same sign as r²SCAN+rVV10.", "zero_point_term_to_add_eV": {"r²SCAN+rVV10": 0.07}}, {"quantity": "reaction energy to the lowest product found", "definition": "The same equation's energy, to the lowest product of a separate search over sites and conformers, which a learned potential proposed and DFT relaxed. No path to that product was calculated. This case's series take this value. Its route or site: directly. In it O85 is bonded to H110 and Si61; H110 is bonded to O85.", "eV": {"r²SCAN+rVV10": -0.18, "HSE06-D3(BJ)": -0.14, "rev-vdW-DF2": -0.21, "RPBE": -0.56}, "agreement": "The slab's 3 methods with dispersion agree on the sign, and span 0.07 eV, or 39% of r²SCAN+rVV10's value. RPBE, without dispersion, has the same sign as r²SCAN+rVV10."}, {"quantity": "reaction energy before anything leaves", "definition": "The energy of the path's end less that of the reactants apart.", "eV": {"r²SCAN+rVV10": -0.5, "CCSD(T) on a cluster": -0.41, "HSE06-D3(BJ)": -0.4, "rev-vdW-DF2": -0.41, "RPBE": -0.3, "ωB97M-V on a cluster": -0.44}, "agreement": "The slab's 3 methods with dispersion agree on the sign, and span 0.10 eV, or 20% of r²SCAN+rVV10's value. RPBE, without dispersion, has the same sign as r²SCAN+rVV10.", "zero_point_term_to_add_eV": {"r²SCAN+rVV10": 0.1}}, {"quantity": "desorption energy of what leaves", "definition": "The energy of the products apart less that of the path's end. It includes the surface's relaxation afterwards, and no barrier to it was searched for.", "eV": {"r²SCAN+rVV10": 0.42, "CCSD(T) on a cluster": 0.37, "HSE06-D3(BJ)": 0.38, "rev-vdW-DF2": 0.28, "RPBE": -0.17, "ωB97M-V on a cluster": 0.4}, "agreement": "The slab's 3 methods with dispersion agree on the sign, and span 0.14 eV, or 33% of r²SCAN+rVV10's value. RPBE, without dispersion, has the opposite sign to r²SCAN+rVV10.", "zero_point_term_to_add_eV": {"r²SCAN+rVV10": -0.03}}], "rate_constants": {"about": "log₁₀ of rates in s⁻¹ over one saddle at one site, by harmonic transition-state theory. Each takes its method's energies, and r²SCAN+rVV10's quantum vibrations of the atoms that the zero-point terms cover, with those under 50 cm⁻¹ raised to that. The spread is that of the methods with dispersion. It isn't the whole error, since tunnelling, other paths, anharmonic motion and the other atoms' entropy are left out. None is given where a barrier is too low for the theory, or from a molecule that the method binds by under 3kT. They haven't been checked against measurements, and aren't rates of growth or etching.", "tables": [{"of": "From the gas over the saddle. It's for a free site and an ideal gas at 1 Torr, and holds while adsorbed molecules mostly desorb again. None is given where they would mostly fill the site.", "rates": [{"celsius": 25, "log10_per_second": {"r²SCAN+rVV10": -11.0, "CCSD(T) on a cluster": -16.2, "HSE06-D3(BJ)": -13.7, "rev-vdW-DF2": -12.2, "RPBE": -20.9, "ωB97M-V on a cluster": -13.9}, "spread_in_decades": 5.2}, {"celsius": 250, "log10_per_second": {"r²SCAN+rVV10": -5.4, "CCSD(T) on a cluster": -8.3, "HSE06-D3(BJ)": -6.9, "rev-vdW-DF2": -6.1, "RPBE": -11.0, "ωB97M-V on a cluster": -7.0}, "spread_in_decades": 2.9}, {"celsius": 600, "log10_per_second": {"r²SCAN+rVV10": -2.3, "CCSD(T) on a cluster": -4.1, "HSE06-D3(BJ)": -3.2, "rev-vdW-DF2": -2.8, "RPBE": -5.7, "ωB97M-V on a cluster": -3.3}, "spread_in_decades": 1.8}]}, {"of": "From the path's start over the saddle. The molecule can desorb instead, so this doesn't rank gases by how readily they react.", "rates": [{"celsius": 25, "log10_per_second": {"r²SCAN+rVV10": -7.8, "CCSD(T) on a cluster": -11.0, "HSE06-D3(BJ)": -8.5, "rev-vdW-DF2": -7.1, "RPBE": null, "ωB97M-V on a cluster": -9.2}, "spread_in_decades": 3.9}, {"celsius": 250, "log10_per_second": {"r²SCAN+rVV10": 0.6, "CCSD(T) on a cluster": -1.2, "HSE06-D3(BJ)": 0.2, "rev-vdW-DF2": 1.0, "RPBE": null, "ωB97M-V on a cluster": -0.2}, "spread_in_decades": 2.2}, {"celsius": 600, "log10_per_second": {"r²SCAN+rVV10": 5.0, "CCSD(T) on a cluster": 4.0, "HSE06-D3(BJ)": 4.8, "rev-vdW-DF2": 5.3, "RPBE": null, "ωB97M-V on a cluster": 4.6}, "spread_in_decades": 1.3}]}, {"of": "Backwards from the path's end over the saddle. The molecule can desorb instead, so this doesn't rank gases by how readily they react.", "rates": [{"celsius": 25, "log10_per_second": {"r²SCAN+rVV10": -8.4, "CCSD(T) on a cluster": -12.1, "HSE06-D3(BJ)": -9.5, "rev-vdW-DF2": -8.2, "RPBE": null, "ωB97M-V on a cluster": -10.2}, "spread_in_decades": 3.9}, {"celsius": 250, "log10_per_second": {"r²SCAN+rVV10": 0.3, "CCSD(T) on a cluster": -1.8, "HSE06-D3(BJ)": -0.3, "rev-vdW-DF2": 0.4, "RPBE": null, "ωB97M-V on a cluster": -0.7}, "spread_in_decades": 2.2}, {"celsius": 600, "log10_per_second": {"r²SCAN+rVV10": 4.9, "CCSD(T) on a cluster": 3.7, "HSE06-D3(BJ)": 4.6, "rev-vdW-DF2": 5.0, "RPBE": null, "ωB97M-V on a cluster": 4.3}, "spread_in_decades": 1.3}]}]}, "states": {"about": "All of these are r²SCAN+rVV10's, unless a key names another method. An atom's number is its place in the cell, and a bonded neighbour is any atom within about 1.3 times the sum of the covalent radii, which at a saddle can be a mere contact. Energies count from the surface before the step, with any arriving gas far away. An imaginary wavenumber is from DFT's curvature along a direction that the optimiser's model gave, so its size is roughly a lower limit. Stiff vibrations are the harmonic ones above 1300 cm⁻¹, of the atoms around the reacting bonds alone. A slab's gap and edges are those of the whole thin slab at its k-points, surface states and underside included, so they aren't the material's own. Where a molecule has no bound empty level, its LUMO is a state of its box. The dipole is the whole cell's, and is positive where its positive end is on top. Bader's charges are from VASP's smooth valence density, in basins that critic2 found, and in tests lay up to 0.23 e from those of our DFT code (about 6% of Si's, and 10% of H's). ", "in_order": [{"state": "the surface before the step", "is": "a minimum", "lengths_Å": {"Si81–O85": 1.6}, "bonded_neighbours_Å": {"Si81": "F107 1.56, F101 1.57, F105 1.57, O85 1.60", "O85": "Si81 1.60, Si61 1.62"}, "bader_charges_e": {"Si81": 3.28, "O85": -1.62}, "gap_eV": {"r²SCAN+rVV10": 6.9, "HSE06-D3(BJ)": 8.1}, "band_edges_from_the_vacuum_eV": {"r²SCAN+rVV10": {"highest_filled": -9.17, "lowest_empty": -2.26}, "HSE06-D3(BJ)": {"highest_filled": -10.12, "lowest_empty": -2.02}}, "dipole_e_Å": -0.98, "angles_deg": {"Si81–O85–Si61": 142}}, {"state": "the arriving gas", "is": "a molecule of HF", "lengths_Å": {"F109–H110": 0.92}, "stiff_vibrations_per_cm": [4055], "bonded_neighbours_Å": {"F109": "H110 0.92", "H110": "F109 0.92"}, "bader_charges_e": {"F109": -0.77, "H110": 0.77}, "homo_lumo_gap_eV": {"r²SCAN+rVV10": 9.72, "HSE06-D3(BJ)": 10.73}}, {"state": "the path's start", "is": "a minimum", "energy_eV": -0.44, "lengths_Å": {"Si81–F109": 2.92, "O85–H110": 2.7, "F109–H110": 0.95, "Si81–O85": 1.61}, "stiff_vibrations_per_cm": [3466], "bonded_neighbours_Å": {"Si81": "F107 1.56, F105 1.57, F101 1.57, O85 1.61", "O85": "Si81 1.61, Si61 1.61", "F109": "H110 0.95", "H110": "F109 0.95"}, "bader_charges_e": {"Si81": 3.28, "O85": -1.62, "F109": -0.8, "H110": 0.77, "sum over the atoms from the gas": -0.03}, "gap_eV": {"r²SCAN+rVV10": 7.03, "HSE06-D3(BJ)": 8.21}, "dipole_e_Å": -1.18}, {"state": "the saddle", "is": "a saddle", "energy_eV": 0.81, "lengths_Å": {"Si81–F109": 1.82, "O85–H110": 1.18, "F109–H110": 1.21, "Si81–O85": 1.77}, "angles_deg": {"H110–F109–Si81": 78, "O85–Si81–F109": 73, "F109–H110–O85": 127, "Si81–O85–H110": 82}, "imaginary_wavenumber_per_cm": 865, "stiff_vibrations_per_cm": [1903], "bonded_neighbours_Å": {"Si81": "F107 1.57, F105 1.59, F101 1.61, F109 1.82, O85 1.77", "O85": "H110 1.18, Si61 1.66, Si81 1.77", "F109": "H110 1.21, Si81 1.82", "H110": "O85 1.18, F109 1.21"}, "bader_charges_e": {"Si81": 3.29, "O85": -1.56, "F109": -0.79, "H110": 0.7}, "gap_eV": {"r²SCAN+rVV10": 6.85, "HSE06-D3(BJ)": 8.06}, "dipole_e_Å": -1.22}, {"state": "the path's end", "is": "a minimum", "energy_eV": -0.5, "lengths_Å": {"Si81–F109": 1.56, "O85–H110": 0.97, "F109–H110": 3.08, "Si81–O85": 2.97}, "stiff_vibrations_per_cm": [3597], "bonded_neighbours_Å": {"Si81": "F109 1.56, F107 1.56, F101 1.56, F105 1.58", "O85": "H110 0.97, Si61 1.61", "F109": "Si81 1.56", "H110": "O85 0.97"}, "bader_charges_e": {"Si81": 3.29, "O85": -1.49, "F109": -0.82, "H110": 0.7}, "gap_eV": {"r²SCAN+rVV10": 6.92, "HSE06-D3(BJ)": 8.12}, "dipole_e_Å": -0.89}, {"state": "the surface after the step", "is": "a minimum", "lengths_Å": {"O85–H110": 0.97}, "stiff_vibrations_per_cm": [3689], "bonded_neighbours_Å": {"O85": "H110 0.97, Si61 1.60", "H110": "O85 0.97"}, "bader_charges_e": {"O85": -1.48, "H110": 0.69}, "gap_eV": {"r²SCAN+rVV10": 6.78, "HSE06-D3(BJ)": 8.0}, "band_edges_from_the_vacuum_eV": {"r²SCAN+rVV10": {"highest_filled": -9.11, "lowest_empty": -2.33}, "HSE06-D3(BJ)": {"highest_filled": -10.08, "lowest_empty": -2.08}}, "dipole_e_Å": -1.02}, {"state": "the leaving gas", "is": "a molecule of SiF₄", "lengths_Å": {"Si81–F109": 1.56}, "bonded_neighbours_Å": {"Si81": "F107 1.56, F105 1.56, F101 1.56, F109 1.56", "F109": "Si81 1.56"}, "bader_charges_e": {"Si81": 3.3, "F109": -0.82}, "homo_lumo_gap_eV": {"r²SCAN+rVV10": 10.5, "HSE06-D3(BJ)": 11.51}}]}, "structures": {"about": "Positions in Å of the reacting groups and the atoms that hold them, with the vacuum along +z. The minima and saddles are r²SCAN+rVV10's. The slab is periodic in its plane, so two bonded atoms may be printed a cell apart.", "the path's start": "Si61 7.64 13.92 11.74; Si81 7.09 12.50 14.36; O85 6.90 13.01 12.85; F101 8.38 11.62 14.46; F105 5.85 11.59 14.68; F107 7.25 13.64 15.42; F109 4.98 14.52 14.21; H110 4.52 14.06 13.52", "the saddle": "Si61 7.63 13.97 11.75; Si81 7.10 12.43 14.52; O85 6.80 13.18 12.95; F101 8.55 11.91 14.08; F105 6.36 11.03 14.64; F107 7.55 13.18 15.82; F109 5.49 13.28 14.64; H110 5.80 13.51 13.49", "the path's end": "Si61 7.52 13.96 11.81; Si81 7.09 11.74 15.44; O85 6.60 13.24 12.93; F101 8.42 11.72 14.61; F105 5.93 11.02 14.65; F107 7.32 10.93 16.76; F109 6.66 13.19 15.81; H110 5.65 13.47 12.92"}, "run_times": ["search for the lowest product with the learned potential PET-MAD and D3(BJ), 3 runs (106 to 110 atoms): 309 to 512 s each on 16 vCPUs (AMD EPYC).", "relaxations with the learned potential PET-MAD and D3(BJ) (108 atoms): 595 s on 8 vCPUs (AMD EPYC).", "search for the step's paths with the learned potential PET-MAD and D3(BJ) (110 atoms): 1,007 s on 16 vCPUs (AMD EPYC).", "starts for a second search with the learned potential PET-MAD and D3(BJ) (110 atoms): 596 s on 8 vCPUs (AMD EPYC).", "searches for saddles and their ends with a learned potential, and not DFT (110 atoms): 83 s on one shared H100.", "single points on a second search's paths with the learned potential PET-MAD and D3(BJ) (110 atoms): 106 s on 4 vCPUs (AMD EPYC).", "first guesses at the step's saddles with the learned potential PET-MAD and D3(BJ) (110 atoms): 284 s on 16 vCPUs (Intel Xeon).", "relaxations with a learned potential, and not DFT (105 atoms): 13 s on one shared H100.", "checks of the proposed structures with the learned potential PET-MAD and D3(BJ) (110 atoms): 33 s on 8 vCPUs (AMD EPYC).", "single points of a molecule or a capped cluster in HSE06-D3(BJ), ωB97M-V, r²SCAN+rVV10, in a triple-zeta basis, in PySCF, 7 runs (2 to 11 atoms): 10 to 92 s each on 8 vCPUs (AMD EPYC, Intel Xeon).", "CCSD(T) of a molecule or a capped cluster in a triple-zeta basis, with MP2 in a quadruple-zeta one, in PySCF, 4 runs (2 to 9 atoms): 10 to 74 s each on 8 vCPUs (AMD EPYC, Intel Xeon).", "CCSD(T) of a molecule or a capped cluster in a triple-zeta basis, with MP2 in a quadruple-zeta one, in PySCF, 3 runs (11 atoms): 119 to 140 s each on 16 vCPUs (AMD EPYC)."]}